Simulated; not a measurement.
{"formula": "ScZr2Fe", "space_group": "Pnma", "property": "electric field gradients and quadrupole couplings", "method": {"name": "r²SCAN", "program": "dft", "known_error": "In our tests on 74 crystals, none a known magnet or with a U, 83 quadrupole couplings lay typically 10% from the measured ones, but small ones can be far off, and in four salts with nearly degenerate d orbitals Fe's Mössbauer splittings were mostly 1.6 to 3 times too large."}, "notes": ["The gradients are for atoms at rest. Vzz is the tensor's principal value of largest size. A coupling is the size of eQVzz/h, for the isotope's tabulated quadrupole moment Q (Stone, IAEA, INDC(NDS)-0833, 2021).", "The gradients are those of the magnetic state, whose order, uneven filling of the orbitals or slight distortion can give a site a gradient or an asymmetry that the structure's symmetry forbids. Where it makes a site's atoms differ, the largest is given. An NQR line leaves out the hyperfine field of that order, which would split it.", "The remaining notes are on the crystal's structure and ground state.", "r²SCAN puts the magnetic metals Cr, Fe and Co too low in energy beside many of their compounds, so one that has been made can seem unstable, most of all where that element is among its competing phases.", "r²SCAN can give a metal moments that are too large, or that the real one lacks, and can choose the wrong order."], "caution": "Some of these results are doubtful; see the notes after them.", "values": {"sites": {"Sc": {"Vzz_1e21_V_per_m2": -1.91, "asymmetry": 0.14, "Vzz_axis": "towards a neighbouring Fe", "isotope": "45Sc", "quadrupole_coupling_size_MHz": 10.2, "highest_NQR_line_MHz": 2.17}, "Zr": {"Vzz_1e21_V_per_m2": -6.67, "asymmetry": 0.58, "isotope": "91Zr", "quadrupole_coupling_size_MHz": 28.4, "highest_NQR_line_MHz": 8.06}, "Fe": {"Vzz_1e21_V_per_m2": 4.18, "asymmetry": 0.96}}}, "structure": {"cell": {"a": 6.359, "b": 8.871, "c": 5.797}, "sites": [["Sc", "4c", 0.0329, 0.25, 0.1323], ["Zr", "8d", 0.1772, 0.0617, 0.6768], ["Fe", "4c", 0.391, 0.25, 0.9345]], "relaxed_in": "r²SCAN", "starting_structure": "a calculated one from the Alexandria database"}, "ground_state": {"method": "r²SCAN", "program": "dft", "energy_above_hull_meV_per_atom": 144, "magnetic_order": "antiferromagnetic"}, "notes_on_the_results": {"notes": ["Among the atoms of Sc, Vzz lies along 2 different directions.", "At Zr and Fe, a coarser mesh of k-points may change the gradient by up to a quarter, or by 0.04 × 10²¹ V/m² where it is small.", "Where the asymmetry is near 1, Vzz's sign and axis say little."]}, "run_times": {"this_property": ["r²SCAN single point with electric field gradients, 2 runs (16 atoms, spin-polarised): 2.6 min (294 k-points) and 4.6 min (560 k-points) on 16 vCPUs (AMD EPYC)."]}}